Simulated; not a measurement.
{"formula": "NaPb2PuCl8", "space_group": "P2/m", "property": "refractive index and optical absorption", "method": {"name": "r²SCAN+rVV10 by independent particles, moved to HSE06's gap, without excitons, local fields, phonons or spin–orbit coupling", "program": "dft", "known_error": "We have no test on magnets, and in our tests on 54 other crystals with direct gaps over 1.2 eV, it missed the refractive index measured below the gap by 3% on average."}, "notes": ["Spin–orbit coupling, which is left out, splits a partly filled f shell, and may change the gap and this spectrum markedly.", "The onsets share the error of HSE06's gap. We have no test on such magnets, and in our tests on four magnetic dioxides of actinides HSE06 missed the measured gap by 0.3 eV on average.", "Coordinates of k are in the reciprocal axes of the conventional cell.", "The remaining notes are on the crystal's structure and ground state.", "A partly filled 5f shell has several states in r²SCAN, and a calculation can end in one that is up to 0.1 eV per atom above the lowest, with another gap and another ranking of the magnetic orders.", "r²SCAN puts the filled 5f levels of plutonium too high and the empty ones too low, so the real gap may be much wider than r²SCAN's, as it was by 1.5 to 2 eV in our tests of three dioxides.", "With spin–orbit coupling a gap in r²SCAN+rVV10 is usually too narrow, so it needn't be nearer the real one than the gap without.", "r²SCAN+rVV10 can choose the wrong magnetic order, or give one to a crystal that really has none."], "caution": "Some of these results are doubtful; see the notes after them.", "structure": {"cell": {"a": 6.374, "b": 8.577, "c": 6.561, "beta": 90.11}, "sites": [["Na", "1a", 0, 0, 0], ["Pb", "2l", 0.5, 0.2391, 0.5], ["Pu", "1b", 0, 0.5, 0], ["Cl", "2m", 0.2507, 0, 0.6559], ["Cl", "2n", 0.2356, 0.5, 0.6554], ["Cl", "4o", 0.2373, 0.2568, 0.1404]], "relaxed_in": "r²SCAN+rVV10", "starting_structure": "a calculated one from the Alexandria database"}, "values": {"refractive_index_at_long_wavelengths": 1.78, "electronic_permittivity": 3.17, "refractive_index_at_589_nm": 1.81, "refractive_index_at_589_nm_by_polarisation": {"at 24° from c": 1.79, "at 24° from a": 1.8, "along b": 1.83}, "birefringence_at_long_wavelengths": 0.034, "birefringence_at_589_nm": 0.035, "abbe_number": 39, "onset_of_direct_absorption_at_1_per_μm_eV": 5.15, "onset_above_band_gap_eV": 1.72, "onset_of_direct_absorption_at_10_per_μm_eV": 5.96, "direct_absorption_at_589_nm_per_μm": 0, "efficiency_of_an_ideal_solar_cell_0.5_μm_thick_by_direct_absorption_percent": 0.1}, "ground_state": {"method": "r²SCAN+rVV10", "program": "dft", "energy_above_hull_meV_per_atom": 68, "magnetic_order": "ferromagnetic", "kind_of_order_is_decided_in_this_method": false}, "notes_on_the_results": {"notes": ["Every transition is moved up by 2.33 eV, which makes the least direct gap 3.45 eV, as in HSE06. The band gap in HSE06 is 3.43 eV, and without phonons nothing is absorbed between the two.", "The transition across r²SCAN+rVV10's least direct gap, at the zone-boundary point k = (0, 0.5, 0), is forbidden or nearly so: its Kane energy 2|p|²/m is under 0.01 eV. No transition at that point up to 3.0 eV higher has a mean Kane energy of 1 eV.", "Direct absorption that is under 1 per μm, but can still matter in a thick piece, begins at the least direct gap of 3.45 eV.", "Some polarisation reaches 1 per μm at 5.05 eV, and at 5.28 eV all of them do, a spread of 0.23 eV. The first polarisation lies along b and the last at 32° from a, 90° apart.", "Up to 10 eV, the mean ε₂, smoothed by 0.1 eV, has a peak of 5.9 at 8.4 eV.", "The shift exceeds the gap that it corrects, so the strength of the absorption near the edge is uncertain. Where that absorption is strong, the index is uncertain too, even at long wavelengths. In a magnet one shift for all transitions is crude, and those within an ion's own shell, which colour many such crystals, are missing. With Pb and Pu, spin–orbit coupling could lower the edge by anything from almost nothing to about 1.2 eV, and no value from this spectrum is corrected for that. If p, d or f levels of Pb and Pu form a band edge, spin–orbit coupling mixes them, which can brighten a weak or forbidden transition, though not one that parity forbids, and can shrink the spread between polarisations. r²SCAN+rVV10 misplaces the f levels of Pu, so the transitions from or to them are unreliable.", "The remaining notes are on the crystal's structure and ground state.", "The ground state's moments on plutonium are the spins alone, without the orbital moments that spin–orbit coupling brings. The real moments on plutonium, and their order, may be quite different, or they may vanish.", "The magnetic order is undecided, since the lowest states are too close to rank with confidence."]}, "run_times": {"this_property": ["HSE06 single point with band energies, 2 runs (12 atoms, 24 k-points, bands at 5 k-points, spin-polarised): 2.9 to 5.9 min each on 16 vCPUs.", "PBEsol+U single point, 2 runs (12 atoms, 8 k-points, spin-polarised): 23 to 38 s each on 4 vCPUs (Intel Xeon).", "PBEsol+U search for the lowest filling of the orbitals (12 atoms, 8 k-points, spin-polarised, light settings): 67 s on 4 vCPUs (Intel Xeon).", "r²SCAN+rVV10 single point with independent-particle optics, 2 runs (12 atoms, 108 k-points, spin-polarised): 69 s (1 k-point for the optics, 32 empty bands) and 11 min (76 empty bands, k·p interpolation between the k-points) on 16 vCPUs (Intel Xeon).", "Together these used 5.7 vCPU-hours."]}}